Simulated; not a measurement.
{"formula": "Y3Ag2Zn2", "space_group": "C2/m", "property": "electric field gradients and quadrupole couplings", "method": {"name": "r²SCAN", "program": "dft", "known_error": "In our tests on 74 crystals, 83 quadrupole couplings of various elements lay typically 10% from the measured ones, and within 25% four times in five, though small ones can be far off."}, "notes": ["The gradients are for atoms at rest. Vzz is the tensor's principal value of largest size. A coupling is the size of eQVzz/h, for the isotope's tabulated quadrupole moment Q (Stone, IAEA, INDC(NDS)-0833, 2021). A site's number counts its element's sites in the structure's order."], "caution": "Some of these results are doubtful; see the notes after them.", "values": {"sites": {"Y1": {"Vzz_1e21_V_per_m2": 10.2, "asymmetry": 0.39}, "Y2": {"Vzz_1e21_V_per_m2": -1.59, "asymmetry": 0.23}, "Ag": {"Vzz_1e21_V_per_m2": 1.98, "asymmetry": 0.75}, "Zn": {"Vzz_1e21_V_per_m2": 1.97, "asymmetry": 0.74, "Vzz_axis": "at 90° to its shortest bond (to Zn)", "isotope": "67Zn", "quadrupole_coupling_size_MHz": 5.8, "highest_NQR_line_MHz": 1.6}}}, "structure": {"cell": {"a": 10.311, "b": 4.767, "c": 6.521, "beta": 103.38}, "sites": [["Y", "2a", 0, 0, 0], ["Y", "4i", 0.3501, 0, 0.27], ["Ag", "4i", 0.3434, 0, 0.7557], ["Zn", "4i", 0.1055, 0, 0.4481]], "relaxed_in": "r²SCAN", "starting_structure": "a calculated one from the Alexandria database"}, "ground_state": {"method": "r²SCAN", "program": "dft", "energy_above_hull_meV_per_atom": 81, "magnetic_order": "none"}, "notes_on_the_results": {"notes": ["At Y1, Y2 and Ag, a coarser mesh of k-points may change the gradient by up to a quarter, or by 0.04 × 10²¹ V/m² where it is small."]}, "run_times": {"this_property": ["r²SCAN single point with electric field gradients, 2 runs (7 atoms): 18 s (2,880 k-points) and 25 s (1,280 k-points) on 16 vCPUs."]}}